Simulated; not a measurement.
{"formula": "SrGeSeO6", "space_group": "P312", "property": "relaxed structure and formation energy", "method": {"name": "r²SCAN", "program": "dft", "known_error": "On oxides and halides in our tests, it missed measured formation enthalpies by 0.07 eV per atom and volumes by 1% on average. Its competing phases and elements may have used one too. Put on one zero, their energies agreed within 0.13 meV per atom in nine of ten, but about one magnetic run in fifty ended in another state."}, "notes": ["A learned potential took the relaxation's first steps, and DFT finished it. No distortion of lower symmetry was looked for, except any that an order of spins or orbitals brings, so the crystal may be unstable against one.", "The hull is built from a list of measured and predicted phases of these elements, in the same method. Most of those were relaxed by a learned potential and then loosely by DFT, which in a few left the potential's cell as it was.", "Our list of phases has no other structure of this formula, so none was compared.", "The gap in r²SCAN is typically 20 to 30% too narrow, by our tests."], "values": {"formation_energy_eV_per_atom": -1.731, "energy_above_hull_meV_per_atom": 112, "cohesive_energy_eV_per_atom": 4.54, "band_gap_eV": 3.53, "gap_is_direct": false, "least_direct_gap_eV": 3.68, "density_g_per_cm3": 4.91, "volume_Å3_per_atom": 12.59, "magnetic_order": "none", "dimensions_of_bonding": 3, "is_polar": false, "nearest_neighbours_Å": {"Se–O": 1.81, "Ge–O": 1.89, "Sr–O": 2.52}, "neighbours": {"Sr": "6 O at 2.52 Å [SrO₆ octahedron, angles 80 to 101°]", "Ge": "6 O at 1.89 Å [GeO₆ octahedron, angles 78 to 98°]", "Se": "6 O at 1.81 Å [SeO₆ octahedron, angles 82 to 98°]", "O": "1 Se at 1.81 Å, 1 Ge at 1.89 Å (Se–O–Ge 100°) and 1 Sr at 2.52 Å"}, "shortest_distances_of_other_pairs_Å": {"Sr–Ge": 3.93}, "lowest_mixture_of_other_formulas": [{"formula": "SrSeO4", "space_group": "P2_1/c", "share_of_atoms": 0.667, "formation_energy_eV_per_atom": -1.856, "structure_is_from": "the Materials Project"}, {"formula": "GeO2", "space_group": "P4_2/mnm", "share_of_atoms": 0.333, "formation_energy_eV_per_atom": -1.818, "structure_is_from": "the Materials Project"}], "energy_above_that_mixture_meV_per_atom": 112}, "structure": {"cell": {"a": 4.903, "c": 5.443}, "sites": [["Sr", "1a", 0, 0, 0], ["Ge", "1d", "1/3", "2/3", 0.5], ["Se", "1f", "2/3", "1/3", 0.5], ["O", "6l", 0.3882, 0.013, 0.6908]], "relaxed_in": "r²SCAN", "before_relaxation": {"source": "a calculated one from the Open Quantum Materials Database", "space_group": "P312", "cell": {"a": 4.936, "c": 5.332}, "sites": [["Sr", "1a", 0, 0, 0], ["Ge", "1d", "1/3", "2/3", 0.5], ["Se", "1f", "2/3", "1/3", 0.5], ["O", "6l", 0.3896, 0.0122, 0.698]]}}, "notes_on_the_results": {"notes": ["Through its 6 O, Sr shares corners with 6 Ge and 6 Se. Through its 6 O, Ge shares edges with 3 Se, and corners with 6 Sr. Through its 6 O, Se shares edges with 3 Ge, and corners with 6 Sr.", "The formation energy is relative to fcc Sr (ferromagnetic in r²SCAN, unlike the real metal; the moments lower that metal by about 8 meV per Sr atom), diamond Ge, trigonal Se and O₂ molecules.", "No moments survive from a start with parallel spins.", "The band gap is indirect, from a point near k = (0.25, 0, 0) to Γ. The least direct gap lies at Γ. Here k is in the reciprocal axes of the conventional cell."]}, "run_times": {"relaxation_and_ground_state": ["The learned potential PET-MAD, first guess at the structure, which DFT may not use (9 atoms): 18 s on 4 vCPUs (AMD EPYC).", "r²SCAN single point, 2 runs (9 atoms): 13 s (96 k-points, spin-polarised) and 13 s (448 k-points) on 4 vCPUs (AMD EPYC).", "r²SCAN relaxation (9 atoms, 96 k-points, 5 steps): 10 s on 4 vCPUs (AMD EPYC).", "r²SCAN single point with band energies, 2 runs (9 atoms, 96 k-points): 9 s (bands at 24 k-points) and 21 s (bands at 96 k-points) on 4 vCPUs (AMD EPYC).", "Together these used 5.6 vCPU-minutes."]}}